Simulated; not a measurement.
{"formula": "NaTlZrCl6", "space_group": "P-31c", "property": "effective masses", "method": {"name": "r²SCAN+rVV10 without spin–orbit coupling or phonons, as the bare bands' conductivity masses, averaged over each edge's carriers at 300 K", "program": "The DFT code and BoltzTraP2 26.3.1", "known_error": "In our tests against HSE06 with spin–orbit coupling, r²SCAN's mean masses were 8% off for the electrons of 12 semiconductors and 13% off for the holes of nine, which were mostly too light."}, "notes": ["A carrier's mass is the harmonic mean over directions.", "The distance to the next band is the least at one k-point, among the states within 0.1 eV of the edge.", "Spin–orbit coupling on its heavy atoms can change the masses markedly.", "The remaining notes are on the crystal's structure and ground state.", "The gap of a halide in r²SCAN+rVV10 is typically 25 to 35% too narrow, by our tests."], "structure": {"cell": {"a": 6.933, "c": 12.784}, "sites": [["Na", "2c", "1/3", "2/3", 0.25], ["Tl", "2b", 0, 0, 0], ["Zr", "2d", "2/3", "1/3", 0.25], ["Cl", "12i", 0.0304, 0.3904, 0.637]], "relaxed_in": "r²SCAN+rVV10", "starting_structure": "a calculated one from the Alexandria database"}, "values": {"electron_mass_mₑ": 1.8, "electron_masses_by_direction_mₑ": {"in the ab plane": 2.0, "along c": 1.5}, "electron_density_of_states_mass_mₑ": 3.3, "effective_density_of_conduction_states_at_300_K_per_cm3": 1.5e+20, "conduction_bottom_at": "M", "distance_to_the_next_conduction_band_eV": 0.1, "hole_mass_mₑ": 0.86, "hole_masses_by_direction_mₑ": {"in the ab plane": 0.88, "along c": 0.83}, "hole_density_of_states_mass_mₑ": 0.83, "effective_density_of_valence_states_at_300_K_per_cm3": 1.9e+19, "valence_top_at": "Γ", "distance_to_the_next_valence_band_eV": 0.43}, "ground_state": {"method": "r²SCAN+rVV10", "program": "dft", "energy_above_hull_meV_per_atom": 32, "magnetic_order": "none"}, "run_times": {"this_property": ["r²SCAN+rVV10 single point with band energies, 6 runs (18 atoms, 32 k-points): from 8 s (bands at 12 k-points) to 53 s (bands at 320 k-points) on 16 vCPUs (Intel Xeon), summing to 2.5 min.", "BoltzTraP2, band interpolation and Boltzmann transport (18 atoms, 8 bands, 204 irreducible k-points): 13 s on 4 vCPUs (AMD EPYC).", "Together these used 41 vCPU-minutes."]}}